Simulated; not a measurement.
{"formula": "Ra3Tc2O7", "space_group": "I4/mmm", "property": "refractive index and optical absorption", "method": {"name": "r²SCAN by independent particles, moved to HSE06's gap, without excitons, local fields, phonons or spin–orbit coupling", "program": "dft", "known_error": "We have no test on magnets, and in our tests on 54 other crystals with direct gaps over 1.2 eV, it missed the refractive index measured below the gap by 3% on average."}, "notes": ["In a magnet one shift for all transitions is crude, and those within an ion's own shell, which colour many such crystals, are missing.", "Spin–orbit coupling, which is left out, may change the gap and this spectrum.", "The onsets share the error of HSE06's gap. In our one test on a magnet of a 4d or 5d metal HSE06's gap was about 2 eV wider than the measured one, and in 44 magnetic insulators of 3d metals it missed by 0.7 eV on average.", "The remaining notes are on the crystal's structure and ground state.", "Nearly all the compounds of Ra from which the hull is built are copies of like elements' compounds, so a missing competing phase is likelier than usual.", "r²SCAN can choose the wrong magnetic order, or give one to a crystal that really has none."], "caution": "Some of these results are doubtful; see the notes after them.", "structure": {"cell": {"a": 4.083, "c": 22.07}, "sites": [["Ra", "2a", 0, 0, 0], ["Ra", "4e", 0, 0, 0.1838], ["Tc", "4e", 0, 0, 0.4061], ["O", "2b", 0, 0, 0.5], ["O", "4e", 0, 0, 0.315], ["O", "8g", 0, 0.5, 0.0946]], "relaxed_in": "r²SCAN", "starting_structure": "a guess, made by putting other elements into another crystal's structure, with its cell estimated from like compounds, by learned potentials and a fit to DFT's volumes"}, "values": {"refractive_index_at_long_wavelengths": 2.38, "electronic_permittivity": 5.65, "refractive_index_at_589_nm": 2.54, "refractive_index_at_589_nm_by_polarisation": {"across c": 2.58, "along c": 2.48}, "birefringence_at_long_wavelengths": 0.046, "birefringence_at_589_nm": 0.095, "abbe_number": null, "onset_of_direct_absorption_at_1_per_μm_eV": 3.19, "onset_above_band_gap_eV": 0.5, "onset_of_direct_absorption_at_10_per_μm_eV": 3.29, "direct_absorption_at_589_nm_per_μm": 0, "efficiency_of_an_ideal_solar_cell_0.5_μm_thick_by_direct_absorption_percent": 2.8}, "ground_state": {"method": "r²SCAN", "program": "dft", "energy_above_hull_meV_per_atom": 7, "magnetic_order": "antiferromagnetic"}, "notes_on_the_results": {"notes": ["Every transition is moved up by 1.27 eV, which makes the least direct gap 2.69 eV, as in HSE06. That is also its band gap.", "The transition across r²SCAN's least direct gap is weak: its Kane energy 2|p|²/m is 0.01 eV, as a mean over polarisations (0.02 across c and 0.00 along c). Several states lie at each end, and the Kane energy is summed over those at one end. The first transition at that point whose mean Kane energy is 1 eV or more lies 1.93 eV higher.", "Direct absorption that is under 1 per μm, but can still matter in a thick piece, begins at the least direct gap of 2.69 eV.", "The polarisations' onsets lie close together: their spread, from where one reaches 1 per μm to where all do, is 0.05 eV.", "Up to 10 eV, the mean ε₂, smoothed by 0.1 eV, has peaks of 12 at 3.4 eV, 5.6 at 5.5 eV and 6.6 at 7.7 eV.", "The mean index rises by 0.1792 from 656 to 486 nm, for an Abbe number of 8.6, which doesn't count, since the crystal absorbs at or near those wavelengths.", "Sunlight (AM1.5G) offers 4.1 mA/cm² above the band gap of 2.69 eV, of which a film 500 nm thick on a mirror, with no reflection at its front, absorbs 1.3. With only the radiative loss of a perfect absorber with that gap, a film's efficiency would be 2.8%.", "The order of its spins splits polarisations that the given structure makes alike, so the spread of the onsets is unsure, and the birefringence may owe something to that order.", "The remaining notes are on the crystal's structure and ground state.", "Without a U, the gap in r²SCAN of a compound with moments on an open d shell can be several times too narrow."]}, "run_times": {"this_property": ["HSE06 single point with band energies (24 atoms, 15 k-points, bands at 3 k-points, spin-polarised): 37 s on 32 vCPUs (Intel Xeon).", "r²SCAN single point with independent-particle optics, 2 runs (24 atoms, 100 k-points, spin-polarised): 23 s (1 k-point for the optics, 82 empty bands) and 31 min (127 empty bands, k·p interpolation between the k-points) on 16 vCPUs.", "Together these used 8.6 vCPU-hours."]}}